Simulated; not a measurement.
{"formula": "CuGeP2", "space_group": "I-42d", "property": "Bader charges", "method": {"name": "r²SCAN, with Bader's analysis of the density", "program": "our DFT code", "known_error": "In our tests on over 100 crystals, our DFT code's and VASP's mean charges of an element differed by 0.01 e in the median, and by about 0.3 e at most, in perchlorates, where our DFT code's match a calculation with all the electrons."}, "notes": ["A Bader charge is not an oxidation state: in a salt it's usually smaller, and in an alloy it also counts how the atoms share the space.", "Our own script averages the atoms' charges, and gives any maximum of the density on a bond between two like atoms of a non-metal or metalloid to those atoms.", "Electrons between the atoms, as in an electride, count as an atom's unless the density has a maximum there."], "structure": {"cell": {"a": 5.318, "c": 10.509}, "sites": [["Cu", "4a", 0, 0, 0], ["Ge", "4b", 0, 0, 0.5], ["P", "8d", 0.2352, 0.25, 0.125]], "relaxed_in": "r²SCAN", "starting_structure": "a calculated one from the Alexandria database"}, "values": {"mean_charges_e": {"Cu": 0.29, "Ge": 0.7, "P": -0.5}, "mean_basin_volumes_Å3": {"Cu": 14.0, "Ge": 16.6, "P": 21.9}}, "ground_state": {"method": "r²SCAN", "program": "our DFT code", "energy_above_hull_meV_per_atom": 60, "magnetic_order": "none"}, "run_times": {"this_property": ["Our DFT code, r²SCAN single point with Bader charges (8 atoms, 600 k-points): 31 s on 4 vCPUs (AMD EPYC)."]}}